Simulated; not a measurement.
{"formula": "MnCr3(PO4)6", "space_group": "P1", "property": "refractive index and optical absorption", "method": {"name": "r²SCAN+U by independent particles, moved to HSE06's gap, without excitons, local fields, phonons or spin–orbit coupling", "program": "dft", "known_error": "We have no test on magnets, and in our tests on 54 other crystals with direct gaps over 1.2 eV, it missed the refractive index measured below the gap by 3% on average."}, "notes": ["HSE06 can hold up moments and open a false gap in a compound that is really a metal, as many with one d electron or a mixed valence are.", "The onsets share the error of HSE06's gap. In our tests on 44 magnetic insulators of 3d metals, HSE06 missed the measured gap, mostly an edge of absorption, by 0.7 eV on average, and was usually too wide.", "Coordinates of k are in the reciprocal axes of the conventional cell.", "The remaining notes are on the crystal's structure and ground state.", "In our tests on oxides, the gap in r²SCAN with a U missed measured ones by 0.5 eV on average, and was about as often too wide as too narrow.", "r²SCAN+U can choose the wrong magnetic order, or give one to a crystal that really has none.", "With a U, an order of the d orbitals can distort a crystal far more than it really does."], "caution": "Some of these results are doubtful; see the notes after them.", "values": {"refractive_index_at_long_wavelengths": 3.03, "electronic_permittivity": 9.15, "refractive_index_at_589_nm": 1.66, "refractive_index_at_589_nm_by_polarisation": {"at 9° from a": 1.66, "at 36° from b": 1.4, "nearly perpendicular to the ab plane": 1.94}, "birefringence_at_long_wavelengths": 0.257, "birefringence_at_589_nm": 0.542, "abbe_number": null, "onset_of_direct_absorption_at_1_per_μm_eV": 1.14, "onset_above_band_gap_eV": 0.01, "onset_of_direct_absorption_at_10_per_μm_eV": 1.18, "direct_absorption_at_589_nm_per_μm": 32, "efficiency_of_an_ideal_solar_cell_0.5_μm_thick_by_direct_absorption_percent": 33.0}, "structure": {"cell": {"a": 8.146, "b": 8.161, "c": 8.529, "alpha": 118.24, "beta": 90.29, "gamma": 119.82}, "sites": [["Mn", "1a", 0, 0, 0], ["Cr", "1a", 0.2133, 0.4328, 0.6466], ["Cr", "1a", 0.4924, 0.9855, 0.4815], ["Cr", "1a", 0.7077, 0.4198, 0.1285], ["P", "1a", 0.105, 0.4874, 0.306], ["P", "1a", 0.3211, 0.2076, 0.8128], ["P", "1a", 0.3801, 0.2056, 0.3112], ["P", "1a", 0.6044, 0.9268, 0.8165], ["P", "1a", 0.82, 0.9284, 0.3096], ["P", "1a", 0.8859, 0.4938, 0.8172], ["O", "1a", 0.0919, 0.5456, 0.7903], ["O", "1a", 0.1298, 0.3134, 0.1479], ["O", "1a", 0.1634, 0.5175, 0.4926], ["O", "1a", 0.1742, 0.0368, 0.8545], ["O", "1a", 0.1802, 0.0166, 0.1541], ["O", "1a", 0.245, 0.3375, 0.7961], ["O", "1a", 0.2507, 0.7111, 0.3258], ["O", "1a", 0.3452, 0.076, 0.625], ["O", "1a", 0.3487, 0.3335, 0.4964], ["O", "1a", 0.4584, 0.7028, 0.7982], ["O", "1a", 0.4613, 0.0825, 0.3359], ["O", "1a", 0.5283, 0.3888, 0.9639], ["O", "1a", 0.5308, 0.3776, 0.2732], ["O", "1a", 0.5421, 0.8995, 0.6291], ["O", "1a", 0.5789, 0.1007, 0.9711], ["O", "1a", 0.6123, 0.8701, 0.3248], ["O", "1a", 0.7291, 0.2756, 0.6353], ["O", "1a", 0.8147, 0.9829, 0.8449], ["O", "1a", 0.8318, 0.9621, 0.1467], ["O", "1a", 0.8346, 0.7364, 0.2773], ["O", "1a", 0.8682, 0.6812, 0.8431], ["O", "1a", 0.8827, 0.4647, 0.9804], ["O", "1a", 0.8918, 0.4261, 0.2678], ["O", "1a", 0.9768, 0.1424, 0.4951]], "relaxed_in": "r²SCAN+U (U = 1.7 eV on Mn and 1 eV on Cr)", "starting_structure": "a calculated one from the Alexandria database"}, "ground_state": {"method": "r²SCAN+U", "program": "dft", "energy_above_hull_meV_per_atom": 73, "magnetic_order": "ferromagnetic"}, "notes_on_the_results": {"notes": ["Every transition is moved up by 0.96 eV, which makes the least direct gap 1.14 eV, as in HSE06. That is also its band gap, to within 0.02 eV.", "The transition across r²SCAN+U's least direct gap, at a point near k = (0.22, 0.19, −0.59), is weak: its Kane energy 2|p|²/m is 0.04 eV, as a mean over polarisations. No transition at that point up to 3.0 eV higher has a mean Kane energy of 1 eV. But absorption is strong just above that gap, so the transition across the least direct gap doesn't describe the edge.", "The polarisations' onsets lie close together: their spread, from where one reaches 1 per μm to where all do, is 0.01 eV.", "Up to 8 eV, the mean ε₂, smoothed by 0.1 eV, has peaks of 17 at 1.4 eV and 3.1 at 4.7 eV.", "Light of 589 nm lies above the direct gap, so the index there is the real part of a complex one, which we haven't tested and which can change fast with the wavelength. The mean index doesn't rise from 656 nm to 486, where it is 1.58 and 1.06, so it has no Abbe number.", "Sunlight (AM1.5G) offers 43.5 mA/cm² above the band gap of 1.13 eV, of which a film 500 nm thick on a mirror, with no reflection at its front, absorbs 43.0. With only the radiative loss of a perfect absorber with that gap, a film's efficiency would be 33.0%. That is as uncertain as the absorption near the edge.", "The shift exceeds the gap that it corrects, so the strength of the absorption near the edge is uncertain. Where that absorption is strong, the index is uncertain too, even at long wavelengths. In a magnet one shift for all transitions is crude, and those within an ion's own shell, which colour many such crystals, are missing.", "The remaining notes are on the crystal's structure and ground state.", "The crystal's relaxation began in space group R3 with 34 atoms in the primitive cell, and didn't keep that symmetry."]}, "run_times": {"this_property": ["HSE06 single point with band energies (34 atoms, 3×3×3 k-mesh, bands at 13 k-points, spin-polarised): 4.2 min on 16 vCPUs (AMD EPYC).", "r²SCAN+U single point with independent-particle optics (34 atoms, 120 k-points, 60-point k-mesh for the optics, 232 bands, k·p interpolation between the k-points, spin-polarised): 4.7 min on 16 vCPUs (AMD EPYC).", "r²SCAN+U single point with independent-particle optics (34 atoms, 120 k-points, 1 k-point for the optics, 59 empty bands, spin-polarised): 5.5 min on 16 vCPUs (AMD EPYC).", "Together these used 3.8 vCPU-hours."]}}